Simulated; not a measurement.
{"series": "recombinative desorption, as the crystal changes (reaction: Cl* + H* → HCl(g); face: (001)-2×1; cover of the other sites: H; strain: that of growth on Si; at the two atoms of one dimer (Ge–Cl and Ge–H))", "what_changes": "the crystal", "about": "These values are gathered from the members' own records, and the series may have further members that aren't given here. A pair of members is compared in the methods that have both. The methods disagree on it if two put it in opposite orders, each by more than any stated margin, and it's otherwise too close to tell if one is within that margin. Signs are counted likewise. A percentage is null where the mean size is within the margin. Agreement between methods doesn't show that they're right.", "quantities": [{"quantity": "the barrier from the lowest earlier minimum on the surface to the saddle, in eV", "methods_and_checks": ["Plane-wave PAW DFT on slabs in the DFT code, with no zero-point terms. A learned potential proposed the structures, r²SCAN+rVV10 converged them, and any other method is a single point on those. This sort of step missed our check against measurements. Against 6 measured barriers to the desorption of H₂ from Si, Ge and diamond, and of HCl and HBr from Ge, with zero-point terms added and the lowest of our mechanisms for each, r²SCAN+rVV10 was off by 0.33 eV on average (15% of their mean size), and too high in 4. On the same structures the error was 0.34 eV (15%) in HSE06-D3(BJ), 0.43 eV (19%) in rev-vdW-DF2, 0.49 eV (21%) in RPBE. Of 8 differences over 0.3 eV between those cases, r²SCAN+rVV10 had the right sign in 8, and was off by 0.63 eV (39%) on average. Most of the references rest on desorption peaks with an assumed prefactor, and are uncertain by about 15%. The largest misses, on diamond, are each for one mechanism. RPBE has no dispersion term, so can put a state that dispersion binds, as it does a large adsorbed molecule, far too high. The methods' agreement is therefore also counted without it. A value “on a cluster” is a hybrid's on the slab, corrected to the named method on a cluster that is cut from it, and so isn't independent of that hybrid's."], "members": [{"member": "Si", "note": "The path rises with no saddle."}, {"member": "Si₀.₅Ge₀.₅", "r²SCAN+rVV10": 1.82, "HSE06-D3(BJ)": 1.82, "rev-vdW-DF2": 1.53, "RPBE": 1.55, "ωB97M-V on a cluster": 1.99}, {"member": "Si₀.₇₅Ge₀.₂₅", "r²SCAN+rVV10": 1.87, "CCSD(T) on a cluster": 2.01, "HSE06-D3(BJ)": 1.84, "rev-vdW-DF2": 1.58, "RPBE": 1.59, "ωB97M-V": 2.03}], "agreement": {"margin": 0.03, "all methods but RPBE and ωB97M-V on a cluster and CCSD(T) on a cluster": {"on_each_member's_sign": {"agree": 2, "disagree": 0}, "on_each_pair's_order": {"agree": 0, "disagree": 0, "too_close_to_tell": 1}}, "all methods": {"on_each_member's_sign": {"agree": 2, "disagree": 0}, "on_each_pair's_order": {"agree": 0, "disagree": 0, "too_close_to_tell": 1}}, "HSE06-D3(BJ) against r²SCAN+rVV10": {"on_each_member's_sign": {"agree": 2, "disagree": 0}, "on_each_pair's_order": {"agree": 0, "disagree": 0, "too_close_to_tell": 1}, "mean_difference": -0.015, "mean_absolute_difference_as_percent_of_the_mean_size": 0.8, "mean_absolute_difference_in_changes_between_members_as_percent_of_their_mean_size": 60.0}, "rev-vdW-DF2 against r²SCAN+rVV10": {"on_each_member's_sign": {"agree": 2, "disagree": 0}, "on_each_pair's_order": {"agree": 1, "disagree": 0}, "mean_difference": -0.29, "mean_absolute_difference_as_percent_of_the_mean_size": 15.7, "mean_absolute_difference_in_changes_between_members_as_percent_of_their_mean_size": 0.0}, "RPBE against r²SCAN+rVV10": {"on_each_member's_sign": {"agree": 2, "disagree": 0}, "on_each_pair's_order": {"agree": 1, "disagree": 0}, "mean_difference": -0.275, "mean_absolute_difference_as_percent_of_the_mean_size": 14.9, "mean_absolute_difference_in_changes_between_members_as_percent_of_their_mean_size": 20.0}}}, {"quantity": "the largest rise on the whole way from the reactants to the products, any desorption included, in eV", "methods_and_checks": ["Plane-wave PAW DFT on slabs in the DFT code, with no zero-point terms. A learned potential proposed the structures, r²SCAN+rVV10 converged them, and any other method is a single point on those. This sort of step missed our check against measurements. Against 6 measured barriers to the desorption of H₂ from Si, Ge and diamond, and of HCl and HBr from Ge, with zero-point terms added and the lowest of our mechanisms for each, r²SCAN+rVV10 was off by 0.33 eV on average (15% of their mean size), and too high in 4. On the same structures the error was 0.34 eV (15%) in HSE06-D3(BJ), 0.43 eV (19%) in rev-vdW-DF2, 0.49 eV (21%) in RPBE. Of 8 differences over 0.3 eV between those cases, r²SCAN+rVV10 had the right sign in 8, and was off by 0.63 eV (39%) on average. Most of the references rest on desorption peaks with an assumed prefactor, and are uncertain by about 15%. The largest misses, on diamond, are each for one mechanism. RPBE has no dispersion term, so can put a state that dispersion binds, as it does a large adsorbed molecule, far too high. The methods' agreement is therefore also counted without it. A value “on a cluster” is a hybrid's on the slab, corrected to the named method on a cluster that is cut from it, and so isn't independent of that hybrid's."], "members": [{"member": "Si", "note": "No saddle was found.", "r²SCAN+rVV10": 2.21, "CCSD(T) on a cluster": 2.19, "HSE06-D3(BJ)": 2.19, "rev-vdW-DF2": 1.89, "RPBE": 1.57, "ωB97M-V": 2.3}, {"member": "Si₀.₅Ge₀.₅", "r²SCAN+rVV10": 2.11, "HSE06-D3(BJ)": 2.08, "rev-vdW-DF2": 1.72, "RPBE": 1.55, "ωB97M-V on a cluster": 2.15}, {"member": "Si₀.₇₅Ge₀.₂₅", "r²SCAN+rVV10": 2.17, "CCSD(T) on a cluster": 2.15, "HSE06-D3(BJ)": 2.15, "rev-vdW-DF2": 1.83, "RPBE": 1.59, "ωB97M-V": 2.26}], "agreement": {"margin": 0.03, "all methods but CCSD(T) on a cluster and RPBE and ωB97M-V on a cluster": {"on_each_member's_sign": {"agree": 3, "disagree": 0}, "on_each_pair's_order": {"agree": 3, "disagree": 0}}, "all methods": {"on_each_member's_sign": {"agree": 3, "disagree": 0}, "on_each_pair's_order": {"agree": 1, "disagree": 0, "too_close_to_tell": 2}}, "HSE06-D3(BJ) against r²SCAN+rVV10": {"on_each_member's_sign": {"agree": 3, "disagree": 0}, "on_each_pair's_order": {"agree": 3, "disagree": 0}, "mean_difference": -0.0233, "mean_absolute_difference_as_percent_of_the_mean_size": 1.1, "mean_absolute_difference_in_changes_between_members_as_percent_of_their_mean_size": 10.0}, "rev-vdW-DF2 against r²SCAN+rVV10": {"on_each_member's_sign": {"agree": 3, "disagree": 0}, "on_each_pair's_order": {"agree": 3, "disagree": 0}, "mean_difference": -0.35, "mean_absolute_difference_as_percent_of_the_mean_size": 16.2, "mean_absolute_difference_in_changes_between_members_as_percent_of_their_mean_size": 70.0}, "ωB97M-V against r²SCAN+rVV10": {"on_each_member's_sign": {"agree": 2, "disagree": 0}, "on_each_pair's_order": {"agree": 1, "disagree": 0}, "mean_difference": 0.09, "mean_absolute_difference_as_percent_of_the_mean_size": 4.1, "mean_absolute_difference_in_changes_between_members_as_percent_of_their_mean_size": 0.0}, "RPBE against r²SCAN+rVV10": {"on_each_member's_sign": {"agree": 3, "disagree": 0}, "on_each_pair's_order": {"agree": 1, "disagree": 0, "too_close_to_tell": 2}, "mean_difference": -0.593, "mean_absolute_difference_as_percent_of_the_mean_size": 27.4, "mean_absolute_difference_in_changes_between_members_as_percent_of_their_mean_size": 80.0}, "CCSD(T) on a cluster against r²SCAN+rVV10": {"on_each_member's_sign": {"agree": 2, "disagree": 0}, "on_each_pair's_order": {"agree": 1, "disagree": 0}, "mean_difference": -0.02, "mean_absolute_difference_as_percent_of_the_mean_size": 0.9, "mean_absolute_difference_in_changes_between_members_as_percent_of_their_mean_size": 0.0}}}, {"quantity": "the reaction energy, in eV", "methods_and_checks": ["Plane-wave PAW DFT on slabs in the DFT code, with no zero-point terms. A learned potential proposed the structures, r²SCAN+rVV10 converged them, and any other method is a single point on those. This sort of step missed our check against measurements. Against 6 measured barriers to the desorption of H₂ from Si, Ge and diamond, and of HCl and HBr from Ge, with zero-point terms added and the lowest of our mechanisms for each, r²SCAN+rVV10 was off by 0.33 eV on average (15% of their mean size), and too high in 4. On the same structures the error was 0.34 eV (15%) in HSE06-D3(BJ), 0.43 eV (19%) in rev-vdW-DF2, 0.49 eV (21%) in RPBE. Of 8 differences over 0.3 eV between those cases, r²SCAN+rVV10 had the right sign in 8, and was off by 0.63 eV (39%) on average. Most of the references rest on desorption peaks with an assumed prefactor, and are uncertain by about 15%. The largest misses, on diamond, are each for one mechanism. RPBE has no dispersion term, so can put a state that dispersion binds, as it does a large adsorbed molecule, far too high. The methods' agreement is therefore also counted without it. A value “on a cluster” is a hybrid's on the slab, corrected to the named method on a cluster that is cut from it, and so isn't independent of that hybrid's."], "members": [{"member": "Si", "r²SCAN+rVV10": 2.21, "CCSD(T) on a cluster": 2.19, "HSE06-D3(BJ)": 2.19, "rev-vdW-DF2": 1.89, "RPBE": 1.57, "ωB97M-V": 2.3}, {"member": "Si₀.₅Ge₀.₅", "r²SCAN+rVV10": 2.11, "HSE06-D3(BJ)": 2.08, "rev-vdW-DF2": 1.72, "RPBE": 1.41, "ωB97M-V on a cluster": 2.15}, {"member": "Si₀.₇₅Ge₀.₂₅", "r²SCAN+rVV10": 2.17, "CCSD(T) on a cluster": 2.15, "HSE06-D3(BJ)": 2.15, "rev-vdW-DF2": 1.83, "RPBE": 1.52, "ωB97M-V": 2.26}], "agreement": {"margin": 0.03, "all methods but CCSD(T) on a cluster and RPBE and ωB97M-V on a cluster": {"on_each_member's_sign": {"agree": 3, "disagree": 0}, "on_each_pair's_order": {"agree": 3, "disagree": 0}}, "all methods": {"on_each_member's_sign": {"agree": 3, "disagree": 0}, "on_each_pair's_order": {"agree": 3, "disagree": 0}}, "HSE06-D3(BJ) against r²SCAN+rVV10": {"on_each_member's_sign": {"agree": 3, "disagree": 0}, "on_each_pair's_order": {"agree": 3, "disagree": 0}, "mean_difference": -0.0233, "mean_absolute_difference_as_percent_of_the_mean_size": 1.1, "mean_absolute_difference_in_changes_between_members_as_percent_of_their_mean_size": 10.0}, "rev-vdW-DF2 against r²SCAN+rVV10": {"on_each_member's_sign": {"agree": 3, "disagree": 0}, "on_each_pair's_order": {"agree": 3, "disagree": 0}, "mean_difference": -0.35, "mean_absolute_difference_as_percent_of_the_mean_size": 16.2, "mean_absolute_difference_in_changes_between_members_as_percent_of_their_mean_size": 70.0}, "ωB97M-V against r²SCAN+rVV10": {"on_each_member's_sign": {"agree": 2, "disagree": 0}, "on_each_pair's_order": {"agree": 1, "disagree": 0}, "mean_difference": 0.09, "mean_absolute_difference_as_percent_of_the_mean_size": 4.1, "mean_absolute_difference_in_changes_between_members_as_percent_of_their_mean_size": 0.0}, "RPBE against r²SCAN+rVV10": {"on_each_member's_sign": {"agree": 3, "disagree": 0}, "on_each_pair's_order": {"agree": 3, "disagree": 0}, "mean_difference": -0.663, "mean_absolute_difference_as_percent_of_the_mean_size": 30.7, "mean_absolute_difference_in_changes_between_members_as_percent_of_their_mean_size": 60.0}, "CCSD(T) on a cluster against r²SCAN+rVV10": {"on_each_member's_sign": {"agree": 2, "disagree": 0}, "on_each_pair's_order": {"agree": 1, "disagree": 0}, "mean_difference": -0.02, "mean_absolute_difference_as_percent_of_the_mean_size": 0.9, "mean_absolute_difference_in_changes_between_members_as_percent_of_their_mean_size": 0.0}}}]}